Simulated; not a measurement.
{"formula": "Cs2PoI4", "space_group": "I4/mmm", "property": "electric field gradients and quadrupole couplings", "method": {"name": "r²SCAN+rVV10", "program": "dft", "known_error": "In our tests on 74 crystals, 83 quadrupole couplings of various elements lay typically 10% from the measured ones, and within 25% four times in five, though small ones can be far off."}, "notes": ["The gradients are for atoms at rest. Vzz is the tensor's principal value of largest size. A coupling is the size of eQVzz/h, for the isotope's tabulated quadrupole moment Q (Stone, IAEA, INDC(NDS)-0833, 2021).", "Spin–orbit coupling is left out, which can move the gradients at and beside Po and I. In our tests it moved some heavy elements' by next to nothing, and Bi's in Bi₂Se₃ by over half.", "We haven't compared a gradient at Po with measurement, so the known error doesn't cover it.", "The remaining notes are on the crystal's structure and ground state.", "Rough estimates, from structures that learned potentials relaxed, put some other structures of this formula higher, and DFT didn't calculate them.", "Nearly all the compounds of Po from which the hull is built are copies of like elements' compounds, so a missing competing phase is likelier than usual."], "caution": "The crystal's structure or ground state is in some doubt; see the notes after the results.", "structure": {"cell": {"a": 8.546, "c": 9.787}, "sites": [["Cs", "4d", 0, 0.5, 0.25], ["Po", "2a", 0, 0, 0], ["I", "8h", 0.2524, 0.2524, 0]], "relaxed_in": "r²SCAN+rVV10", "starting_structure": "a guess, made by putting other elements into another crystal's structure, with its cell estimated from like compounds, by learned potentials and a fit to DFT's volumes"}, "values": {"sites": {"Cs": {"Vzz_1e21_V_per_m2": -0.48, "asymmetry": 0.0, "isotope": "133Cs", "quadrupole_coupling_size_MHz": 0.04, "highest_NQR_line_MHz": 0.008}, "Po": {"Vzz_1e21_V_per_m2": -310, "asymmetry": 0.0}, "I": {"Vzz_1e21_V_per_m2": 46.6, "asymmetry": 0.11, "Vzz_axis": "at right angles to c (towards a neighbouring Po)", "isotope": "127I", "quadrupole_coupling_size_MHz": 776, "highest_NQR_line_MHz": 232}}}, "ground_state": {"method": "r²SCAN+rVV10", "program": "dft", "energy_above_hull_meV_per_atom": 47, "magnetic_order": "none"}, "notes_on_the_results": {"notes": ["Among the atoms of I, Vzz lies along 2 different directions.", "By Löwdin's projections, I's p orbital along the axis of Vzz holds 1.56 electrons, and the two across it 1.85 each on average. These counts move charge from anions to cations, so they compare only between sites with like neighbours, and to about 0.03 electron. In our tests such counts followed large changes of a gradient, but not always those of about 10%.", "The remaining notes are on the crystal's structure and ground state.", "Spin–orbit coupling narrows the gap in r²SCAN+rVV10 little, if at all. In our tests on such compounds of Pb, Bi or Po, that gap was typically 20 to 30% narrower than HSE06's, which may itself be too wide."]}, "run_times": {"this_property": ["r²SCAN+rVV10 single point with electric field gradients (7 atoms, 5×5×5 k-mesh): 23 s on 4 vCPUs (Intel Xeon).", "r²SCAN+rVV10 single point (7 atoms, 5×5×5 k-mesh): 36 s on 4 vCPUs (Intel Xeon).", "Together these used 3.9 vCPU-minutes."]}}